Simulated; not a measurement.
{"formula": "C20H36Sn2", "space_group": "P-1", "property": "electric field gradients and quadrupole couplings", "method": {"name": "r²SCAN+rVV10", "program": "dft", "known_error": "In our tests on 74 crystals, 83 quadrupole couplings of various elements lay typically 10% from the measured ones, and within 25% four times in five, though small ones can be far off."}, "notes": ["The gradients are for atoms at rest. Vzz is the tensor's principal value of largest size. A coupling is the size of eQVzz/h, for the isotope's tabulated quadrupole moment Q (Stone, IAEA, INDC(NDS)-0833, 2021). A site's number counts its element's sites in the structure's order.", "Spin–orbit coupling is left out, which can move the gradients at and beside Sn. In our tests it moved some heavy elements' by next to nothing, and Bi's in Bi₂Se₃ by over half.", "Our tests had no ²H. Where water or a CH₃, NH₃ or NH₄ group turns, a measured coupling is an average, and can be far smaller.", "The remaining notes are on the crystal's structure and ground state.", "In a crystal of molecules, the gap in r²SCAN+rVV10 was typically 35 to 45% narrower than by G₀W₀ in our tests."], "values": {"sites": {"Sn": {"Vzz_1e21_V_per_m2": 11.4, "asymmetry": 0.4}, "C1": {"Vzz_1e21_V_per_m2": -0.22, "asymmetry": 0.44}, "C2": {"Vzz_1e21_V_per_m2": 1.97, "asymmetry": 0.6}, "C3": {"Vzz_1e21_V_per_m2": 0.69, "asymmetry": 0.47}, "C4": {"Vzz_1e21_V_per_m2": 0.7, "asymmetry": 0.27}, "C5": {"Vzz_1e21_V_per_m2": -0.26, "asymmetry": 0.61}, "C6": {"Vzz_1e21_V_per_m2": 1.47, "asymmetry": 0.71}, "C7": {"Vzz_1e21_V_per_m2": -0.198, "asymmetry": 0.45}, "C8": {"Vzz_1e21_V_per_m2": 1.59, "asymmetry": 0.65}, "C9": {"Vzz_1e21_V_per_m2": 0.42, "asymmetry": 0.22}, "C10": {"Vzz_1e21_V_per_m2": 0.39, "asymmetry": 0.41}, "H1": {"Vzz_1e21_V_per_m2": 2.86, "asymmetry": 0.03, "Vzz_axis": "towards a neighbouring C", "isotope": "2H", "quadrupole_coupling_size_MHz": 0.198, "highest_NQR_line_MHz": 0.15}, "H2": {"Vzz_1e21_V_per_m2": 2.8, "asymmetry": 0.03, "Vzz_axis": "towards a neighbouring C", "isotope": "2H", "quadrupole_coupling_size_MHz": 0.193, "highest_NQR_line_MHz": 0.146}, "H3": {"Vzz_1e21_V_per_m2": 2.93, "asymmetry": 0.03, "Vzz_axis": "towards a neighbouring C", "isotope": "2H", "quadrupole_coupling_size_MHz": 0.202, "highest_NQR_line_MHz": 0.153}, "H4": {"Vzz_1e21_V_per_m2": 2.94, "asymmetry": 0.03, "Vzz_axis": "towards a neighbouring C", "isotope": "2H", "quadrupole_coupling_size_MHz": 0.203, "highest_NQR_line_MHz": 0.154}, "H5": {"Vzz_1e21_V_per_m2": 2.9, "asymmetry": 0.04, "Vzz_axis": "towards a neighbouring C", "isotope": "2H", "quadrupole_coupling_size_MHz": 0.201, "highest_NQR_line_MHz": 0.152}, "H6": {"Vzz_1e21_V_per_m2": 2.79, "asymmetry": 0.03, "Vzz_axis": "towards a neighbouring C", "isotope": "2H", "quadrupole_coupling_size_MHz": 0.193, "highest_NQR_line_MHz": 0.146}, "H7": {"Vzz_1e21_V_per_m2": 2.9, "asymmetry": 0.04, "Vzz_axis": "towards a neighbouring C", "isotope": "2H", "quadrupole_coupling_size_MHz": 0.2, "highest_NQR_line_MHz": 0.152}, "H8": {"Vzz_1e21_V_per_m2": 2.94, "asymmetry": 0.04, "Vzz_axis": "towards a neighbouring C", "isotope": "2H", "quadrupole_coupling_size_MHz": 0.203, "highest_NQR_line_MHz": 0.154}, "H9": {"Vzz_1e21_V_per_m2": 2.82, "asymmetry": 0.03, "Vzz_axis": "towards a neighbouring C", "isotope": "2H", "quadrupole_coupling_size_MHz": 0.195, "highest_NQR_line_MHz": 0.148}, "H10": {"Vzz_1e21_V_per_m2": 2.81, "asymmetry": 0.02, "Vzz_axis": "towards a neighbouring C", "isotope": "2H", "quadrupole_coupling_size_MHz": 0.194, "highest_NQR_line_MHz": 0.147}, "H11": {"Vzz_1e21_V_per_m2": 2.9, "asymmetry": 0.03, "Vzz_axis": "towards a neighbouring C", "isotope": "2H", "quadrupole_coupling_size_MHz": 0.2, "highest_NQR_line_MHz": 0.152}, "H12": {"Vzz_1e21_V_per_m2": 2.93, "asymmetry": 0.04, "Vzz_axis": "towards a neighbouring C", "isotope": "2H", "quadrupole_coupling_size_MHz": 0.203, "highest_NQR_line_MHz": 0.154}, "H13": {"Vzz_1e21_V_per_m2": 2.9, "asymmetry": 0.04, "Vzz_axis": "towards a neighbouring C", "isotope": "2H", "quadrupole_coupling_size_MHz": 0.2, "highest_NQR_line_MHz": 0.152}, "H14": {"Vzz_1e21_V_per_m2": 2.78, "asymmetry": 0.02, "Vzz_axis": "towards a neighbouring C", "isotope": "2H", "quadrupole_coupling_size_MHz": 0.192, "highest_NQR_line_MHz": 0.145}, "H15": {"Vzz_1e21_V_per_m2": 2.82, "asymmetry": 0.02, "Vzz_axis": "towards a neighbouring C", "isotope": "2H", "quadrupole_coupling_size_MHz": 0.195, "highest_NQR_line_MHz": 0.147}, "H16": {"Vzz_1e21_V_per_m2": 2.66, "asymmetry": 0.02, "Vzz_axis": "towards a neighbouring C", "isotope": "2H", "quadrupole_coupling_size_MHz": 0.184, "highest_NQR_line_MHz": 0.138}, "H17": {"Vzz_1e21_V_per_m2": 2.81, "asymmetry": 0.03, "Vzz_axis": "towards a neighbouring C", "isotope": "2H", "quadrupole_coupling_size_MHz": 0.194, "highest_NQR_line_MHz": 0.147}, "H18": {"Vzz_1e21_V_per_m2": 2.78, "asymmetry": 0.03, "Vzz_axis": "towards a neighbouring C", "isotope": "2H", "quadrupole_coupling_size_MHz": 0.192, "highest_NQR_line_MHz": 0.145}}}, "structure": {"cell": {"a": 7.002, "b": 8.232, "c": 9.615, "alpha": 78.29, "beta": 77.74, "gamma": 69.81}, "sites": [["Sn", "2i", 0.0302, 0.2458, 0.2989], ["C", "2i", 0.0221, 0.0666, 0.1684], ["C", "2i", 0.034, 0.4651, 0.9359], ["C", "2i", 0.1305, 0.4602, 0.1543], ["C", "2i", 0.176, 0.5704, 0.244], ["C", "2i", 0.2469, 0.1226, 0.449], ["C", "2i", 0.2433, 0.3508, 0.9328], ["C", "2i", 0.2667, 0.6461, 0.5767], ["C", "2i", 0.3053, 0.3517, 0.0595], ["C", "2i", 0.3672, 0.2437, 0.8166], ["C", "2i", 0.4852, 0.736, 0.8995], ["H", "2i", 0.0191, 0.1321, 0.0579], ["H", "2i", 0.0418, 0.6293, 0.3206], ["H", "2i", 0.1138, 0.9756, 0.7951], ["H", "2i", 0.1596, 0.9526, 0.1722], ["H", "2i", 0.1692, 0.0669, 0.5483], ["H", "2i", 0.2247, 0.6764, 0.1746], ["H", "2i", 0.3052, 0.2181, 0.475], ["H", "2i", 0.2822, 0.5197, 0.5493], ["H", "2i", 0.3002, 0.493, 0.3052], ["H", "2i", 0.2695, 0.2001, 0.7675], ["H", "2i", 0.2844, 0.7352, 0.4776], ["H", "2i", 0.3875, 0.6296, 0.6384], ["H", "2i", 0.3773, 0.0185, 0.4053], ["H", "2i", 0.4473, 0.3165, 0.7299], ["H", "2i", 0.3918, 0.8372, 0.9659], ["H", "2i", 0.4004, 0.6423, 0.9121], ["H", "2i", 0.4839, 0.1269, 0.8584], ["H", "2i", 0.5096, 0.2019, 0.2127]], "relaxed_in": "r²SCAN+rVV10", "starting_structure": "a measured one from the Crystallography Open Database"}, "ground_state": {"method": "r²SCAN+rVV10", "program": "dft", "energy_above_hull_meV_per_atom": 126, "magnetic_order": "none"}, "notes_on_the_results": {"notes": ["The remaining notes are on the crystal's structure and ground state.", "Its volume ends 7% smaller than in the measured structure from which it began. The calculation leaves out thermal and zero-point expansion."]}, "run_times": {"this_property": ["r²SCAN+rVV10 single point with electric field gradients (58 atoms, 90 k-points): 19 s on 16 vCPUs (AMD EPYC)."]}}